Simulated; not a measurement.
{"formula": "TaVCo2", "space_group": "P4/mmm", "property": "relaxed structure and formation energy", "method": {"name": "r²SCAN", "program": "dft", "known_error": "On magnetic metals in our tests, it missed measured formation enthalpies by 0.08 eV per atom and volumes by 2% on average. Its competing phases and elements may have used any of our builds. Put on one zero, their energies agreed within 0.13 meV per atom in nine of ten, but about one magnetic run in fifty ended in another state."}, "notes": ["A learned potential took the relaxation's first steps, and DFT finished it. No distortion of lower symmetry was looked for, except any that an order of spins or orbitals brings, so the crystal may be unstable against one.", "The values with spin–orbit coupling rest on a further run, with no atom moved and the spins started along c. All the others leave it out.", "The hull is built from a list of measured and predicted phases of these elements, in the same method. Most of those were relaxed by a learned potential and then loosely by DFT, which in a few left the potential's cell as it was.", "In our tests the cohesive energies of 22 transition metals missed by 0.4 eV per atom on average, and a compound carries its elements' errors in proportion.", "The states at the Fermi level are averaged over about 0.1 eV.", "The formation energy is relative to bcc Ta, bcc V and ferromagnetic fcc Co (lower in r²SCAN than its usual form).", "r²SCAN puts the magnetic metals Cr, Fe and Co too low in energy beside many of their compounds, so one that has been made can seem unstable, most of all where that element is among its competing phases. In our tests, the formation energies of CoSb, Co₂P, Zr₂Co, HfCo₂, FeGe, FeSi and Cr₃Si lay about 0.1 to 0.2 eV per atom above measured ones, but those of Pt's alloys with Cr or Fe (CrPt₃, FePt, FePt₃ and Fe₃Pt) lay about as far below.", "r²SCAN can give a metal moments that are too large, or that the real one lacks, and can choose the wrong order."], "values": {"formation_energy_eV_per_atom": -0.163, "energy_above_hull_meV_per_atom": 31, "cohesive_energy_eV_per_atom": 5.68, "band_gap_eV": 0.0, "states_at_fermi_level_per_eV_per_atom": 0.47, "unenhanced_sommerfeld_coefficient_mJ_per_K2_per_mol_of_atoms": 1.11, "density_g_per_cm3": 10.91, "volume_Å3_per_atom": 13.31, "magnetic_order": "ferromagnetic", "kind_of_order_is_decided_in_this_method": true, "net_moment_μB_per_formula_unit": 3.85, "formation_energy_with_spin_orbit_eV_per_atom": -0.167, "band_gap_with_spin_orbit_eV": 0.0, "states_at_fermi_level_with_spin_orbit_per_eV_per_atom": 0.48, "dimensions_of_bonding": 3, "is_polar": false, "nearest_neighbours_Å": {"V–Co": 2.54, "Ta–Co": 2.63}, "neighbours": {"Ta": "8 Co at 2.63 Å, 2 V at 2.98 Å and 4 Ta at 2.99 Å", "V": "8 Co at 2.54 Å, 2 Ta at 2.98 Å and 4 V at 2.99 Å", "Co": "4 V at 2.54 Å, 4 Ta at 2.63 Å and 5 Co (1 at 2.82 and 4 at 2.99 Å)"}, "lowest_mixture_of_other_formulas": [{"formula": "TaCo", "space_group": "Pm-3m", "share_of_atoms": 0.5, "formation_energy_eV_per_atom": -0.207, "structure_is_from": "the Materials Project"}, {"formula": "VCo", "space_group": "Pm-3m", "share_of_atoms": 0.5, "formation_energy_eV_per_atom": -0.155, "structure_is_from": "the Materials Project"}], "energy_above_that_mixture_meV_per_atom": 18}, "structure": {"cell": {"a": 2.988, "c": 5.963}, "sites": [["Ta", "1a", 0, 0, 0], ["V", "1b", 0, 0, 0.5], ["Co", "2h", 0.5, 0.5, 0.2634]], "relaxed_in": "r²SCAN", "before_relaxation": {"source": "a calculated one from the Alexandria database", "space_group": "P4/mmm", "cell": {"a": 2.825, "c": 6.524}, "sites": [["Ta", "1a", 0, 0, 0], ["V", "1b", 0, 0, 0.5], ["Co", "2h", 0.5, 0.5, 0.292]]}}, "notes_on_the_results": {"notes": ["The crystal lies 31 meV per atom above another structure of this formula, one from our own calculations in space group Fm-3m. That structure has a formation energy of −0.193 eV per atom and 13.3 Å³ per atom, and is listed with 4 atoms in its primitive cell. On its own mesh of k-points, that structure's gap is zero in r²SCAN."]}, "run_times": {"relaxation_and_ground_state": ["The learned potential PET-OMat, first guess at the structure, which DFT may not use (4 atoms): 6 s on 4 vCPUs (AMD EPYC).", "r²SCAN single point, 23 runs: from 6 s (4 atoms, 588 k-points, spin-polarised, light settings) to 48 s (8 atoms, 800 k-points, spin-polarised) on 4 vCPUs (Intel Xeon), summing to 8.2 min.", "r²SCAN single point (8 atoms, 1,936 k-points, spin-polarised): 46 s on 16 vCPUs (Intel Xeon).", "r²SCAN relaxation, 2 runs (4 atoms, spin-polarised): 21 s (810 k-points, 4 steps) and 33 s (726 k-points, 8 steps) on 4 vCPUs (Intel Xeon).", "r²SCAN relaxation, 6 runs (spin-polarised): from 8 s (8 atoms, 392 k-points, 5 steps) to 44 s (8 atoms, 400 k-points, 12 steps) on 16 vCPUs, summing to 2.1 min.", "r²SCAN single point with band energies (4 atoms, 3,872 k-points, bands at 364 k-points, spin-polarised): 17 s on 16 vCPUs (Intel Xeon).", "r²SCAN single point with density of states (4 atoms, 2,744 k-points, spin-polarised): 46 s on 4 vCPUs (Intel Xeon).", "r²SCAN+SOC single point with density of states (4 atoms, 2,744 k-points): 35 s on 16 vCPUs (Intel Xeon).", "Together these used 99 vCPU-minutes."]}}